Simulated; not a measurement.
{"formula": "Li2BaSb2", "space_group": "I4/mmm", "property": "relaxed structure and formation energy", "method": {"name": "r²SCAN+rVV10", "program": "dft"}, "notes": ["A learned potential took the relaxation's first steps, and DFT finished it. No distortion of lower symmetry was looked for, except any that an order of spins or orbitals brings, so the crystal may be unstable against one.", "The hull is built from a list of measured and predicted phases of these elements, in the same method. Most of those were relaxed by a learned potential and then loosely by DFT, which in a few left the potential's cell as it was.", "The formation energy is relative to bcc Li, bcc Ba and rhombohedral Sb.", "Our list of phases has no other structure of this formula, so none was compared."], "caution": "Some of these results are doubtful; see the notes after them.", "values": {"formation_energy_eV_per_atom": -0.953, "energy_above_hull_meV_per_atom": 0, "cohesive_energy_eV_per_atom": 3.16, "band_gap_eV": 0.08, "gap_is_direct": false, "least_direct_gap_eV": 0.62, "density_g_per_cm3": 4.89, "volume_Å3_per_atom": 26.8, "magnetic_order": "none", "formation_energy_with_spin_orbit_eV_per_atom": -0.954, "band_gap_with_spin_orbit_eV": 0.0, "states_at_fermi_level_with_spin_orbit_per_eV_per_atom": 0.014, "dimensions_of_bonding": 3, "is_polar": false, "nearest_neighbours_Å": {"Li–Sb": 2.82, "Ba–Sb": 3.68}, "neighbours": {"Li": "4 Sb at 2.82 Å, 4 Li at 3.39 Å and 4 Ba at 3.77 Å", "Ba": "8 Sb at 3.68 Å and 8 Li at 3.77 Å [2 more Sb at 4.39 Å]", "Sb": "4 Li at 2.82 Å, 1 Sb at 2.87 Å and 4 Ba at 3.68 Å [1 more Ba at 4.39 Å]"}, "lowest_mixture_of_other_formulas": [{"formula": "Li4Ba3Sb4", "space_group": "Immm", "share_of_atoms": 0.629, "formation_energy_eV_per_atom": -1.072, "structure_is_from": "the Materials Project"}, {"formula": "Li2Sb", "space_group": "P-62c", "share_of_atoms": 0.257, "formation_energy_eV_per_atom": -0.656, "structure_is_from": "the Materials Project"}, {"formula": "BaSb3", "space_group": "C2/m", "share_of_atoms": 0.114, "formation_energy_eV_per_atom": -0.695, "structure_is_from": "the Materials Project"}], "energy_above_that_mixture_meV_per_atom": -31}, "structure": {"cell": {"a": 4.795, "c": 11.654}, "sites": [["Li", "4d", 0, 0.5, 0.25], ["Ba", "2a", 0, 0, 0], ["Sb", "4e", 0, 0, 0.3769]], "relaxed_in": "r²SCAN+rVV10", "before_relaxation": {"source": "a calculated one from the Open Quantum Materials Database", "space_group": "I4/mmm", "cell": {"a": 4.802, "c": 11.721}, "sites": [["Li", "4d", 0, 0.5, 0.25], ["Ba", "2a", 0, 0, 0], ["Sb", "4e", 0, 0, 0.3761]]}}, "notes_on_the_results": {"notes": ["The values with spin–orbit coupling rest on a further run, with no atom moved. All the others leave it out. The states at the Fermi level that it has with the coupling are averaged over about 0.1 eV, and the mesh of k-points doesn't resolve so few.", "With a gap as narrow as this crystal's, r²SCAN+rVV10 can put the wrong valley lowest, as it does in Ge.", "The relaxed crystal is itself among the listed phases, one from OQMD.", "No moments survive from a start with parallel spins.", "The band gap is indirect, from a point near k = (0.26, 0, 1) to the zone-boundary point k = (0.5, 0.5, 0.5). The least direct gap lies at the zone-boundary point k = (0, 0, 1). Here k is in the reciprocal axes of the conventional cell.", "With spin–orbit coupling it has no gap, as the valence and conduction bands overlap by at least 0.02 eV.", "In r²SCAN+rVV10, a gap as narrow as this crystal's is often half the real one, or less."], "on_the_method": {"known_error": "On compounds with a large volume per atom in our tests, it missed measured formation enthalpies by 0.06 eV per atom and volumes by 1.7% on average. Its competing phases and elements may have used any of our builds. Put on one zero, their energies agreed within 0.13 meV per atom in nine of ten, but about one magnetic run in fifty ended in another state."}}, "run_times": {"relaxation_and_ground_state": ["The learned potential PET-MAD, first guess at the structure, which DFT may not use (5 atoms): 9 s on 4 vCPUs (Intel Xeon).", "r²SCAN+rVV10 single point, 6 runs (5 atoms): from 5 s (128 k-points) to 12 s (864 k-points) on 4 vCPUs (Intel Xeon), summing to 50 s.", "r²SCAN+rVV10 relaxation (5 atoms, 147 k-points, 5 steps): 14 s on 4 vCPUs (Intel Xeon).", "r²SCAN+rVV10 single point with band energies, 3 runs (5 atoms, 200 k-points): from 11 s (bands at 45 k-points) to 17 s (bands at 101 k-points) on 4 vCPUs (Intel Xeon), summing to 40 s.", "r²SCAN+rVV10+SOC single point with band energies (5 atoms, 128 k-points, bands at 10 k-points): 10 s on 4 vCPUs (Intel Xeon).", "r²SCAN+rVV10+SOC single point with density of states (5 atoms, 147 k-points, 1,176-point k-mesh for the density of states): 25 s on 16 vCPUs (Intel Xeon).", "Together these used 15 vCPU-minutes."]}}